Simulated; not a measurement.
{"material": "amorphous SiO₂/largely crystalline HfO₂ with an oxide layer of 75% Nb and 25% B", "family": "dipole layers between amorphous silica and largely crystalline hafnia", "design": {"dopant": "Nb", "codopant": "B", "share": 25}, "added_cations_1e14_per_cm2": {"B": 1.81, "Nb": 5.44}, "method": "Learned potentials made this structure. NEP89 quenched the two films, and PET-MAD relaxed them, and then, with every mass set to 25 u, melted the middle of the stack at 5000 K, held it at 3200 K for 4.5 ps, cooled it to 1400 K in 9 ps and then to 100 K, and relaxed it. r²SCAN at 500 eV (PAW, Γ point, dipole correction) then relaxed it for up to 12 steps, towards 0.12 eV/Å. Atoms tagged 0 stayed where the potentials put them, and those tagged 2 moved as one body. The undoped stacks' and crystalline oxides' values were calculated beforehand in the DFT code, with the same PAW files. A threshold shift is the vacuum step of a blank, which is the same stack with a layer of HfO₂, less this stack's.", "check_against_measurements": "This method missed its check: for six elements, differences between mean shifts were 0.32 V off, where 0.25 was allowed and predicting no change gives 0.44. That supports a large change's direction, and not its size. The other quantities are unchecked. No measured shift was compared for B. No measured shift was compared for Nb.", "limits": "There is no silicon channel, gate metal or fixed charge, and the layer was put at the interface by hand. The potentials have no explicit long-range electrostatics. PET-MAD's energies favour large dipoles more than r²SCAN's do, so it probably exaggerates differences between layers. The slab's free faces can set its gap. The melt's height is fixed by an assumed volume for each oxide, which the added thickness mostly repeats.", "note": "This is one small glass. Its step scatters from glass to glass by 0.6 to 1.2 V, depending on the layer, so only the mean of many is a prediction. A state's shares are as the DFT code divides it among the atoms, and another division would give other shares.", "zero_of_the_shifts": "The blank only adds HfO₂ to HfO₂, which should shift nothing, yet its vacuum step lies 0.26 ± 0.05 V from that of the stack with no layer, for an unknown cause. So the zero of these shifts is unsure by about that much, and those from the blank were mostly more negative than the measured ones. This layer's mean shift is negative from the blank and positive from the stack with no layer, so the calculation doesn't show which way it moves a threshold.", "threshold_shift_of_all_cells_V": {"mean": -0.247, "standard_error": 0.063, "cells": 122, "mean_from_the_stack_with_no_layer": 0.011}, "r2SCAN": {"vacuum_step_hafnia_less_silica_eV": -1.385, "slab_gap_eV": 3.15, "highest_filled_state_shares": {"Si": 0.0, "O": 0.94, "Hf": 0.05, "B": 0.0, "Nb": 0.01}, "lowest_empty_state_shares": {"Si": 0.0, "O": 0.32, "Hf": 0.04, "B": 0.0, "Nb": 0.64}, "threshold_shift_V": -0.527, "largest_force_left_eV_per_angstrom": 0.103, "dopants": {"B": {"effective_coordination_number": 2.91, "oxygen_bond_angstrom": 1.356, "share_of_its_oxygens_on_Si": 0.2, "share_of_its_oxygens_on_Hf": 0.6}, "Nb": {"effective_coordination_number": 5.05, "oxygen_bond_angstrom": 1.947, "share_of_its_oxygens_on_Si": 0.04, "share_of_its_oxygens_on_Hf": 0.89}}, "Si_O_Si_bridges": 46, "oxygens_on_one_Si": 5, "O_O_bonds": 0}, "structure_from_the_learned_potentials": {"cell_angstrom": [10.5, 10.5, 30.0], "elements": "Si Si O O O O Si Si O Si Si Si O O Si O O O O O Si Si Si O Si Si O O Si Si O Si O O O O O Si Si O O O O O O O O O O O Si O Si O O O Si O O O Si O O O O O O O O Si Si O O O O O O O O Hf Hf O Hf Hf O O Hf O O Hf Hf O O O Hf O O O O O O O Hf O O Hf Hf Hf Hf O O Hf Hf O O O Hf Hf O O O O O O Hf O O Hf Hf O O O O Hf O O Hf O O O Hf O Hf O B O O O O O Nb O O Nb Nb O O O Nb O O Nb O Nb O B O O O O", "tags": "01010001011101111101010101100000111011110001101110110101101000011001101012222211222222211221121212121111111222211221222111212212121221111122111111111111111111111111111111", "positions_angstrom": [[0.085, 1.847, 6.57], [1.135, 8.296, 9.691], [5.733, 1.923, 9.232], [1.483, 2.766, 11.66], [9.48, 2.924, 5.938], [9.494, 8.159, 6.509], [8.336, 3.964, 6.565], [2.402, 9.446, 12.419], [6.788, 7.422, 6.28], [3.099, 3.09, 11.674], [6.896, 1.904, 10.326], [3.576, 1.342, 13.949], [6.843, 3.628, 5.991], [2.994, 6.836, 11.681], [4.403, 7.632, 11.535], [3.273, 4.491, 12.447], [5.653, 6.809, 12.161], [9.624, 9.533, 13.011], [8.656, 5.58, 6.461], [7.989, 7.437, 13.157], [0.212, 9.227, 6.861], [0.21, 3.779, 11.555], [4.4, 2.756, 8.837], [9.476, 3.461, 12.578], [8.275, 7.118, 6.941], [8.692, 7.409, 10.072], [1.706, 9.245, 10.912], [4.267, 8.167, 5.498], [3.259, 9.254, 6.248], [3.869, 7.798, 8.617], [1.657, 8.867, 6.137], [5.261, 3.991, 6.252], [5.908, 5.726, 16.512], [7.998, 6.169, 10.902], [7.082, 10.316, 15.963], [4.216, 2.88, 5.626], [4.011, 9.023, 12.285], [6.496, 0.828, 13.035], [7.191, 6.296, 12.32], [3.616, 3.245, 10.144], [1.594, 2.156, 6.02], [10.28, 0.24, 6.374], [2.362, 7.375, 9.044], [4.744, 7.909, 9.975], [2.434, 0.419, 13.11], [8.092, 7.309, 8.562], [8.363, 1.576, 9.693], [4.037, 2.107, 12.508], [7.155, 3.312, 11.114], [3.715, 9.208, 7.819], [7.851, 3.454, 12.579], [8.177, 8.747, 10.892], [5.203, 6.975, 6.177], [7.287, 4.885, 13.14], [8.313, 3.641, 8.146], [7.108, 9.85, 13.222], [8.232, 8.934, 12.52], [0.012, 2.103, 8.171], [10.327, 7.391, 10.126], [4.516, 6.73, 7.617], [3.172, 1.799, 6.297], [5.078, 5.465, 5.552], [3.427, 1.845, 7.908], [0.814, 5.268, 11.801], [10.041, 3.705, 10.098], [3.462, 0.288, 5.741], [4.916, 3.97, 7.864], [3.432, 8.593, 16.636], [6.362, 0.86, 11.429], [9.313, 2.744, 9.039], [2.219, 5.69, 12.491], [0.502, 9.185, 8.479], [6.88, 4.056, 18.536], [4.35, 4.27, 22.689], [1.874, 2.514, 24.447], [4.683, 6.019, 24.501], [9.933, 2.512, 24.501], [1.874, 6.017, 24.448], [2.311, 1.607, 17.299], [7.61, 4.224, 20.392], [3.24, 9.516, 22.974], [7.123, 9.518, 24.445], [5.828, 7.765, 24.075], [0.576, 4.262, 24.076], [4.35, 0.767, 22.69], [1.822, 7.767, 22.488], [0.575, 7.763, 24.075], [0.617, 6.332, 20.376], [2.973, 2.785, 20.772], [0.579, 0.762, 24.077], [8.491, 9.515, 22.974], [9.582, 0.612, 18.228], [3.172, 7.562, 19.049], [9.603, 0.764, 22.689], [2.629, 3.515, 16.674], [7.073, 7.763, 22.488], [4.331, 0.738, 19.887], [1.874, 9.515, 24.447], [8.36, 9.851, 20.808], [7.124, 6.018, 24.448], [6.371, 2.446, 16.31], [3.014, 9.373, 20.906], [4.376, 4.317, 20.008], [9.552, 4.209, 19.4], [5.8, 2.944, 20.622], [1.455, 8.063, 20.045], [1.081, 4.406, 20.429], [3.239, 6.019, 22.974], [5.825, 0.765, 24.076], [4.682, 9.516, 24.501], [7.12, 2.515, 24.446], [2.222, 0.878, 20.359], [7.618, 7.274, 16.672], [9.933, 6.013, 24.499], [1.823, 4.266, 22.491], [8.786, 3.01, 16.901], [8.49, 2.513, 22.975], [8.49, 6.014, 22.974], [4.68, 2.519, 24.502], [2.455, 10.078, 18.731], [1.419, 4.042, 18.478], [3.01, 5.497, 20.781], [9.6, 4.261, 22.69], [8.351, 2.278, 20.871], [3.24, 2.518, 22.974], [7.072, 0.765, 22.49], [8.283, 6.064, 20.911], [5.825, 4.267, 24.077], [4.25, 6.804, 17.279], [7.07, 4.267, 22.491], [7.126, 1.01, 18.86], [1.823, 0.768, 22.489], [9.601, 7.764, 22.687], [6.918, 7.478, 20.201], [0.85, 8.392, 17.95], [4.981, 10.323, 17.623], [6.224, 0.97, 20.573], [5.515, 7.8, 18.552], [4.351, 7.768, 22.687], [9.933, 9.513, 24.5], [7.908, 1.186, 17.133], [5.879, 5.696, 20.265], [0.031, 8.882, 14.615], [5.775, 9.29, 20.522], [0.593, 7.336, 17.184], [9.02, 8.174, 15.705], [1.836, 6.002, 14.017], [3.445, 0.165, 15.353], [7.362, 2.16, 13.464], [8.461, 5.394, 16.472], [9.545, 0.683, 20.067], [5.22, 0.698, 14.075], [0.497, 9.939, 20.406], [4.32, 9.267, 19.249], [5.245, 9.845, 15.874], [4.019, 4.517, 18.033], [5.763, 8.037, 15.872], [8.014, 7.58, 18.541], [6.948, 4.129, 16.758], [1.031, 7.297, 15.803], [0.647, 10.31, 15.817], [2.202, 10.286, 16.829], [1.616, 8.516, 13.468], [10.118, 4.379, 17.519], [2.813, 5.756, 16.154], [1.911, 6.324, 15.302], [0.504, 2.031, 20.337], [0.005, 6.228, 17.633], [3.241, 2.625, 14.947], [0.758, 3.901, 16.095]]}, "structure_after_r2SCAN": {"cell_angstrom": [10.5, 10.5, 30.0], "elements": "Si Si O O O O Si Si O Si Si Si O O Si O O O O O Si Si Si O Si Si O O Si Si O Si O O O O O Si Si O O O O O O O O O O O Si O Si O O O Si O O O Si O O O O O O O O Si Si O O O O O O O O Hf Hf O Hf Hf O O Hf O O Hf Hf O O O Hf O O O O O O O Hf O O Hf Hf Hf Hf O O Hf Hf O O O Hf Hf O O O O O O Hf O O Hf Hf O O O O Hf O O Hf O O O Hf O Hf O B O O O O O Nb O O Nb Nb O O O Nb O O Nb O Nb O B O O O O", "tags": "01010001011101111101010101100000111011110001101110110101101000011001101012222211222222211221121212121111111222211221222111212212121221111122111111111111111111111111111111", "positions_angstrom": [[0.085, 1.847, 6.57], [1.124, 8.257, 9.67], [5.733, 1.923, 9.232], [1.48, 2.59, 11.64], [9.48, 2.924, 5.938], [9.494, 8.159, 6.509], [8.336, 3.964, 6.565], [2.405, 9.237, 12.428], [6.788, 7.422, 6.28], [3.102, 2.881, 11.675], [6.91, 1.843, 10.302], [3.65, 1.058, 13.937], [6.843, 3.628, 5.991], [3.088, 6.584, 11.623], [4.442, 7.469, 11.507], [3.311, 4.241, 12.502], [5.714, 6.674, 12.116], [9.71, 9.362, 13.113], [8.656, 5.58, 6.461], [8.038, 7.321, 13.141], [0.212, 9.227, 6.861], [0.237, 3.641, 11.567], [4.4, 2.756, 8.837], [9.502, 3.297, 12.58], [8.275, 7.118, 6.941], [8.729, 7.334, 10.055], [1.697, 9.144, 10.928], [4.267, 8.167, 5.498], [3.259, 9.254, 6.248], [3.869, 7.798, 8.617], [1.657, 8.867, 6.137], [5.261, 3.991, 6.252], [6.132, 5.375, 16.521], [8.057, 6.081, 10.873], [7.255, 9.959, 15.943], [4.216, 2.88, 5.626], [4.011, 8.819, 12.301], [6.544, 0.704, 12.986], [7.254, 6.185, 12.292], [3.614, 3.178, 10.162], [1.594, 2.156, 6.02], [10.28, 0.24, 6.374], [2.362, 7.375, 9.044], [4.758, 7.856, 9.966], [2.437, 0.171, 13.185], [8.092, 7.309, 8.562], [8.375, 1.547, 9.656], [4.01, 1.83, 12.457], [7.162, 3.235, 11.116], [3.715, 9.208, 7.819], [7.878, 3.342, 12.569], [8.282, 8.667, 10.909], [5.203, 6.975, 6.177], [7.361, 4.786, 13.127], [8.313, 3.641, 8.146], [7.208, 9.758, 13.183], [8.33, 8.817, 12.535], [0.012, 2.103, 8.171], [10.361, 7.288, 10.067], [4.516, 6.73, 7.617], [3.172, 1.799, 6.297], [5.078, 5.465, 5.552], [3.427, 1.845, 7.908], [0.871, 5.106, 11.858], [10.044, 3.671, 10.12], [3.462, 0.288, 5.741], [4.916, 3.97, 7.864], [3.645, 8.262, 16.669], [6.413, 0.755, 11.38], [9.313, 2.744, 9.039], [2.311, 5.487, 12.498], [0.502, 9.185, 8.479], [7.058, 3.658, 18.548], [4.618, 3.88, 22.668], [2.141, 2.124, 24.426], [4.95, 5.629, 24.48], [10.2, 2.122, 24.481], [2.141, 5.627, 24.427], [2.48, 1.247, 17.295], [7.867, 3.833, 20.372], [3.507, 9.126, 22.953], [7.39, 9.128, 24.425], [6.095, 7.375, 24.055], [0.844, 3.872, 24.056], [4.618, 0.377, 22.669], [2.09, 7.377, 22.468], [0.843, 7.373, 24.054], [0.898, 5.936, 20.378], [3.226, 2.409, 20.743], [0.846, 0.372, 24.056], [8.758, 9.125, 22.953], [9.819, 0.244, 18.209], [3.461, 7.184, 19.047], [9.87, 0.374, 22.668], [2.808, 3.176, 16.705], [7.34, 7.373, 22.468], [4.592, 0.354, 19.861], [2.141, 9.125, 24.426], [8.609, 9.473, 20.791], [7.392, 5.628, 24.428], [6.602, 2.076, 16.31], [3.285, 8.989, 20.886], [4.64, 3.924, 19.993], [9.795, 3.825, 19.404], [6.054, 2.544, 20.632], [1.728, 7.675, 20.064], [1.333, 4.012, 20.419], [3.507, 5.629, 22.953], [6.093, 0.375, 24.056], [4.949, 9.126, 24.48], [7.388, 2.125, 24.425], [2.486, 0.49, 20.339], [7.748, 6.938, 16.751], [10.201, 5.623, 24.478], [2.09, 3.876, 22.47], [8.983, 2.659, 16.915], [8.757, 2.123, 22.954], [8.758, 5.624, 22.953], [4.947, 2.129, 24.481], [2.727, 9.706, 18.715], [1.642, 3.668, 18.47], [3.295, 5.112, 20.774], [9.868, 3.871, 22.669], [8.611, 1.882, 20.847], [3.507, 2.128, 22.953], [7.34, 0.375, 22.469], [8.533, 5.671, 20.897], [6.092, 3.877, 24.057], [4.454, 6.426, 17.25], [7.338, 3.877, 22.47], [7.345, 0.622, 18.831], [2.09, 0.378, 22.468], [9.868, 7.374, 22.666], [7.167, 7.09, 20.192], [1.079, 8.048, 18.002], [5.23, 9.958, 17.59], [6.471, 0.576, 20.56], [5.815, 7.427, 18.438], [4.619, 7.378, 22.666], [10.2, 9.123, 24.48], [8.126, 0.807, 17.116], [6.125, 5.318, 20.248], [0.121, 8.546, 14.641], [6.015, 8.887, 20.476], [0.807, 7.004, 17.222], [9.151, 7.761, 15.721], [1.999, 5.788, 14.034], [3.58, -0.194, 15.342], [7.362, 2.056, 13.441], [8.66, 5.06, 16.571], [9.801, 0.294, 20.046], [5.288, 0.484, 14.024], [0.763, 9.55, 20.393], [4.579, 8.892, 19.176], [5.412, 9.49, 15.821], [4.241, 4.164, 18.016], [5.916, 7.689, 15.784], [8.306, 7.225, 18.586], [7.159, 3.761, 16.767], [1.215, 7.012, 15.842], [0.778, 9.939, 15.848], [2.366, 9.929, 16.828], [1.651, 8.222, 13.414], [10.312, 4.042, 17.513], [2.983, 5.436, 16.152], [2.083, 6.044, 15.326], [0.763, 1.63, 20.314], [0.269, 5.87, 17.663], [3.375, 2.313, 14.964], [0.944, 3.574, 16.096]]}, "run_times": ["melt and quench of 2 cells with the learned potential PET-MAD, 64 runs (170 atoms): 2,084 to 5,626 s each on 4 vCPUs (AMD EPYC, Intel Xeon).", "r²SCAN relaxation, 126 runs (170 atoms): 123 to 1,141 s each on 16 vCPUs (AMD EPYC, Intel Xeon).", "HSE06 single point, 4 runs (170 atoms): 560 to 1,243 s each on 16 vCPUs (Intel Xeon)."]}